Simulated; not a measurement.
{"formula": "Ba4Te3Br2", "space_group": "C2/m", "property": "electric field gradients and quadrupole couplings", "method": {"name": "r²SCAN+rVV10", "program": "dft", "known_error": "In our tests on 74 crystals, 83 quadrupole couplings of various elements lay typically 10% from the measured ones, and within 25% four times in five, though small ones can be far off."}, "notes": ["The gradients are for atoms at rest. Vzz is the tensor's principal value of largest size. A coupling is the size of eQVzz/h, for the isotope's tabulated quadrupole moment Q (Stone, IAEA, INDC(NDS)-0833, 2021). A site's number counts its element's sites in the structure's order.", "Spin–orbit coupling is left out, which can move the gradients at and beside Te. In our tests it moved some heavy elements' by next to nothing, and Bi's in Bi₂Se₃ by over half.", "The remaining notes are on the crystal's structure and ground state.", "The gap in r²SCAN+rVV10 is typically 20 to 30% too narrow, by our tests.", "With spin–orbit coupling a gap in r²SCAN+rVV10 is usually too narrow, so it needn't be nearer the real one than the gap without."], "values": {"sites": {"Ba1": {"Vzz_1e21_V_per_m2": 4.23, "asymmetry": 0.08, "isotope": "137Ba", "quadrupole_coupling_size_MHz": 24.2, "highest_NQR_line_MHz": 12.1}, "Ba2": {"Vzz_1e21_V_per_m2": 1.6, "asymmetry": 0.37, "isotope": "137Ba", "quadrupole_coupling_size_MHz": 9.13, "highest_NQR_line_MHz": 4.67}, "Te1": {"Vzz_1e21_V_per_m2": 1.4, "asymmetry": 0.31}, "Te2": {"Vzz_1e21_V_per_m2": 0.65, "asymmetry": 0.3}, "Br": {"Vzz_1e21_V_per_m2": 1.71, "asymmetry": 0.59, "Vzz_axis": "towards a neighbouring Ba", "isotope": "79Br", "quadrupole_coupling_size_MHz": 12.7, "highest_NQR_line_MHz": 6.72}}}, "structure": {"cell": {"a": 16.484, "b": 4.931, "c": 12.484, "beta": 125.37}, "sites": [["Ba", "4i", 0.231, 0, 0.3042], ["Ba", "4i", 0.4067, 0, 0.1045], ["Te", "2a", 0, 0, 0], ["Te", "4i", 0.1822, 0, 0.7934], ["Br", "4i", 0.3655, 0, 0.6254]], "relaxed_in": "r²SCAN+rVV10", "starting_structure": "a calculated one from the Alexandria database"}, "ground_state": {"method": "r²SCAN+rVV10", "program": "dft", "energy_above_hull_meV_per_atom": 90, "magnetic_order": "none"}, "notes_on_the_results": {"notes": ["By Löwdin's projections, Br's p orbital along the axis of Vzz holds 1.80 electrons, and the two across it 1.83 each on average. These counts move charge from anions to cations, so they compare only between sites with like neighbours, and to about 0.03 electron. In our tests an imbalance of under 0.2 electron followed the gradient poorly."]}, "run_times": {"this_property": ["r²SCAN+rVV10 single point with electric field gradients (9 atoms, 108 k-points): 11 s on 16 vCPUs (Intel Xeon).", "r²SCAN+rVV10 single point (9 atoms, 108 k-points): 13 s on 16 vCPUs (Intel Xeon).", "Together these used 6.4 vCPU-minutes."]}}